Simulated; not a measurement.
{"formula": "Ta14WSn", "space_group": "Cmmm", "property": "optical response and colour of a metal", "method": {"name": "r²SCAN", "program": "dft", "known_error": "In our tests on 21 metals, its reflectance near 633 nm missed the measured one by 4 percentage points in the median, but by 19 to 28 in copper, TiN and AuAl₂, and in an earlier test by 38 in VN."}, "notes": ["The spectrum is that of independent particles, without local fields or spin–orbit coupling. The free electrons' damping isn't calculated, but taken as 0.1 eV. The transitions between bands are smeared by 0.1 eV, and their lifetimes, which would smooth peaks and dips, are left out.", "A reflectance is a flat surface's at normal incidence, and the colour is that of its mirror reflection in daylight. They and ε are means over polarisations. The film is free-standing and has that mean ε, and the sunlight is AM1.5G. The sphere is far smaller than the wavelength, and a value for a range is a mean over photon energy.", "The lowest plasmon is taken as the first energy at which ε₁ rises through zero with an ε₂ under 2, or under 5 if that zero is sharp. The strongest peak of energy loss can lie far higher. Over 8 eV ε₁ often grazes zero, so the plasmon can be many eV wide, and another zero could have counted. Its energy hasn't been tested against measurement."], "structure": {"cell": {"a": 6.629, "b": 9.368, "c": 9.295}, "sites": [["Ta", "2a", 0, 0, 0], ["Ta", "2b", 0.5, 0, 0], ["Ta", "4e", 0.25, 0.25, 0], ["Ta", "4f", 0.25, 0.25, 0.5], ["Ta", "8n", 0, 0.2463, 0.2495], ["Ta", "8o", 0.2625, 0, 0.2496], ["W", "2c", 0.5, 0, 0.5], ["Sn", "2d", 0, 0, 0.5]], "relaxed_in": "r²SCAN", "starting_structure": "a calculated one from the Alexandria database"}, "values": {"unscreened_plasma_energy_of_free_electrons_eV": 4.54, "least_unscreened_plasma_energy_over_polarisations_eV": 3.74, "polarisation_of_plasmon_and_onset": "along a", "lowest_plasmon_eV": 21.39, "interband_onset_eV": null, "reflectance_percent": {"450 nm": 47, "550 nm": 50, "633 nm": 55, "650 nm": 56}, "permittivity_at_633_nm": {"ε1": -3.0, "ε2": 17}, "interband_ε2": {"0.5 eV": 101, "0.75 eV": 55, "1 eV": 39, "1.25 eV": 28, "1.5 eV": 23, "2 eV": 17, "3 eV": 15, "5 eV": 15}, "plasmonic_quality_−ε1/ε2_at_633_nm": 0.18, "colour_CIELAB": {"L*": 76, "a*": 2, "b*": 4, "C*": 5}, "sunlight_absorbed_by_an_opaque_piece_percent": 37, "daylight_through_a_10_nm_film_percent": 27, "width_of_hyperbolic_range_eV": 0.0, "absorption_of_a_small_sphere_in_water_um2_per_um3": {"400 to 700 nm": 15, "700 to 1350 nm": 4.9}, "mean_interband_ε2_from_800_to_2500_nm": 44}, "ground_state": {"method": "r²SCAN", "program": "dft", "energy_above_hull_meV_per_atom": 50, "magnetic_order": "none"}, "notes_on_the_results": {"notes": ["The free electrons' plasma energy is 4.54 eV (5.6 along a, 4.1 along b and 3.7 along c). The plasmon is given for light polarised along a, where the crystal conducts best. That polarisation's ε₁ first rises through zero at 2.20 eV, but with an ε₂ of 17 that is too damped to count as a plasmon. The lowest zero that is sharp, or has little loss, is the plasmon at 21.39 eV.", "Up to 8 eV, the mean ε₂ of the transitions between bands has a local peak of 18 at 5.5 eV. For light polarised along a, the ε₂ of the transitions between bands is already over 1 at 0.3 eV, the lowest energy that is looked at, so no onset is given. A clear window, in which it stays under 1 just above the plasmon, is looked for only where the plasmon lies under 5 eV.", "The absorption of a small sphere of it in water has no strong, clear peak between 0.5 and 5 eV, but rises to 33 μm² per μm³ by 5 eV. The sphere's plasmon needs ε₁ near −3.5 and a small ε₂.", "From 5.27 eV to 5.47 eV, ε₁ is negative for one polarisation and positive for another, and that is the widest of several such stretches. But to count as hyperbolic it has to be larger in size than ε₂ in both, and no such range is 0.05 eV wide. Within that stretch it comes nearest at 5.37 eV, where ε is 1.1 + 16i along a, −1.2 + 18i along b and 1.1 + 17i along c."]}, "run_times": {"this_property": ["r²SCAN single point with independent-particle optics (16 atoms, 240 k-points, 120-point k-mesh for the optics, 269 bands, k·p interpolation between the k-points): 84 s on 16 vCPUs (Intel Xeon)."]}}